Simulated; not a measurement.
{"formula": "PtTe2", "space_group": "P6_3mc", "property": "plasma frequency and Fermi velocity", "method": {"name": "r²SCAN+rVV10", "program": "The DFT code and BoltzTraP2 26.3.1", "known_error": "In our tests on 28 metals, its plasma frequencies missed the measured ones by 13% in the median and were mostly too high, most of all in the magnets Fe and FeSn, at 1.7 and 2.6 times the measured."}, "notes": ["BoltzTraP2 interpolated the bands from 577 irreducible k-points. The sums over the Fermi surface are at 300 K, without spin–orbit coupling. The plasma frequency is Drude's, unscreened. All electrons are taken to have one mean free path λ, which isn't calculated. Correlations that make electrons heavier are left out."], "values": {"plasma_frequency_eV": 2.27, "rms_fermi_velocity_1e5_m_per_s": 4.11, "resistivity_times_mean_free_path_1e-16_ohm_m2": 42.0, "lowest_plasma_frequency_eV": 2.23, "highest_plasma_frequency_eV": 2.29, "resistivity_times_mean_free_path_along_best_axis_1e-16_ohm_m2": 40.4, "resistivity_times_mean_free_path_along_worst_axis_1e-16_ohm_m2": 45.5}, "measured": ["Measured on PtTe2 (P-3m1): plasma energy 3.43 eV (in the basal plane, at 10 K, from infrared reflectivity, on a single crystal).", "Measured on PtTe2 (P-3m1): plasma energy 3.43 eV (in the basal plane, 10 K, Drude-Lorentz fit to infrared conductivity)."], "structure": {"cell": {"a": 3.996, "c": 11.471}, "sites": [["Pt", "2b", "1/3", "2/3", 0], ["Te", "2a", 0, 0, 0.1213], ["Te", "2b", "1/3", "2/3", 0.3795]], "relaxed_in": "r²SCAN+rVV10", "starting_structure": "a calculated one from the Open Quantum Materials Database"}, "ground_state": {"method": "r²SCAN+rVV10", "program": "dft", "energy_above_hull_meV_per_atom": 13, "magnetic_order": "none"}, "notes_on_the_results": {"notes": ["The plasma frequency is 2.29 eV in the ab plane and 2.23 along c, with a root mean square of 2.27. On their own k-mesh, these sums have 0.31 states per eV and atom at the Fermi level.", "The resistivity times λ is 40.4 × 10⁻¹⁶ Ω m² in the ab plane and 45.5 along c, with a harmonic mean of 42.0.", "The remaining notes are on the crystal's structure and ground state.", "The crystal's relaxation began in space group Cmc2_1 with 6 atoms in the primitive cell, and ended within 0.03 Å of the higher symmetry of space group P6_3mc.", "The crystal lies 13 meV per atom above another structure of this formula, a measured one (COD 1537197) in space group P-3m1."]}, "run_times": {"this_property": ["r²SCAN+rVV10 single point with band energies, 5 runs (6 atoms, 300 k-points): from 13 s (bands at 111 k-points) to 19 s (bands at 577 k-points) on 16 vCPUs (AMD EPYC), summing to 74 s.", "BoltzTraP2, band interpolation and Boltzmann transport, 3 runs (6 atoms, 5 bands): from 4 s (111 irreducible k-points) to 5 s (577 irreducible k-points) on 4 vCPUs (AMD EPYC), summing to 14 s.", "Together these used 21 vCPU-minutes."]}}